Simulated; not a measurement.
{"formula": "NiVO3", "space_group": "P-1", "property": "magnetic ordering temperature, exchange couplings and magnons", "method": {"name": "r²SCAN linear response, with a classical Monte Carlo", "program": "The DFT code and UppASD 6.0.2"}, "notes": ["The spins are turned slightly, with all the electrons free to relax, and the energy is mapped on E = −Σ J e·e over pairs of unit vectors, so a positive J favours parallel spins.", "The magnons are from linear spin-wave theory without anisotropy.", "The response leaves out the U with which the crystal was relaxed.", "The Curie–Weiss temperature is much rougher than an ordering temperature, and can have the wrong sign where couplings compete.", "A coupling's neighbours are the number of such pairs that an atom of its first site has, on average.", "The remaining notes are on the crystal's structure and ground state.", "In our tests on oxides, the gap in r²SCAN with a U missed measured ones by 0.5 eV on average, and was about as often too wide as too narrow.", "r²SCAN+U can choose the wrong magnetic order, or give one to a crystal that really has none."], "values": {"neel_temperature_K": 192, "mean_field_temperature_K": 288, "curie_weiss_temperature_K": -50, "model_keeps_the_order": true, "magnon_bandwidth_meV": 204, "fastest_magnon_speed_km_per_s": 23, "slowest_magnon_speed_km_per_s": 15, "mean_spins_with_what_they_induce_μB": {"Ni": 1.83, "V": 0.91}, "chief_couplings": [{"pair": "Ni–V", "distance_Å": 2.8, "neighbours": 1, "spins": "opposed", "J_meV": -0.23}, {"pair": "Ni–V", "distance_Å": 3.3, "neighbours": 1, "spins": "parallel", "J_meV": 8.2}, {"pair": "Ni–V", "distance_Å": 3.42, "neighbours": 1, "spins": "opposed", "J_meV": -15.4}, {"pair": "Ni–V", "distance_Å": 3.6, "neighbours": 1, "spins": "opposed", "J_meV": 3.5}, {"pair": "Ni–V", "distance_Å": 3.63, "neighbours": 1, "spins": "parallel", "J_meV": 9.0}, {"pair": "Ni–V", "distance_Å": 3.68, "neighbours": 1, "spins": "opposed", "J_meV": -16.9}, {"pair": "Ni–V", "distance_Å": 3.68, "neighbours": 1, "spins": "parallel", "J_meV": 6.5}, {"pair": "Ni–V", "distance_Å": 3.81, "neighbours": 1, "spins": "opposed", "J_meV": -3.4}, {"pair": "V–V", "distance_Å": 2.83, "neighbours": 1, "spins": "opposed", "J_meV": -28.9}, {"pair": "V–V", "distance_Å": 2.95, "neighbours": 1, "spins": "parallel", "J_meV": 1.4}, {"pair": "Ni–Ni", "distance_Å": 2.88, "neighbours": 1, "spins": "opposed", "J_meV": 0.8}, {"pair": "Ni–Ni", "distance_Å": 2.9, "neighbours": 1, "spins": "parallel", "J_meV": -1.8}, {"pair": "Ni–Ni", "distance_Å": 2.96, "neighbours": 1, "spins": "parallel", "J_meV": 0.31}]}, "measured": ["Measured: Curie-Weiss temperature -129.5 K (triclinic distorted ilmenite, dc susceptibility).", "Measured: Néel temperature 153 K (triclinic distorted corundum)."], "structure": {"cell": {"a": 4.896, "b": 4.982, "c": 5.366, "alpha": 62.64, "beta": 64.54, "gamma": 61.33}, "sites": [["Ni", "2i", 0.1519, 0.148, 0.0522], ["V", "2i", 0.3571, 0.3385, 0.4433], ["O", "2i", 0.0723, 0.4438, 0.2618], ["O", "2i", 0.265, 0.9367, 0.7364], ["O", "2i", 0.4596, 0.7284, 0.2599]], "relaxed_in": "r²SCAN+U (U = 2.4 eV on Ni and 1 eV on V)", "starting_structure": "a calculated one from the Materials Project"}, "ground_state": {"method": "r²SCAN+U", "program": "dft", "energy_above_hull_meV_per_atom": 12, "magnetic_order": "antiferromagnetic"}, "notes_on_the_results": {"notes": ["In this calculation it is an insulator.", "All of one atom's couplings add up to: Ni +59.2, V +86.6 meV. In such a sum each counts as positive where it favours this order. The model fades them out between 7 and 14 Å, and each sum is of the faded ones, though the chief couplings are given whole. In the model, parallel spins lie 47 meV per spin above this order, with the structure held.", "In the model this order is stable against every small turn, so no spiral, canting or other order lies lower.", "The response is on a k-mesh of 144 points, with a smearing of 0.05 eV.", "With the same couplings, quantum spins that all had one S would have mean-field and Curie–Weiss temperatures (S + 1)/S times as large as these classical ones. But the model's moments differ in size, and if the real spins do too, no such factor holds.", "For Cr, Mn, Fe and Ni, r²SCAN's couplings are usually too strong (judging by Alaei et al., arXiv:2504.15764). Classical spins order too low, which partly hides that in the temperature.", "The remaining notes are on the crystal's structure and ground state.", "The crystal's relaxation began in space group P1 with 10 atoms in the primitive cell, and ended within 0.03 Å of the higher symmetry of space group P-1."]}, "run_times": {"this_property": ["r²SCAN single point (20 atoms, 80 k-points, spin-polarised, light settings): 20 s on 16 vCPUs (Intel Xeon).", "r²SCAN single point with exchange couplings (20 atoms, 144 k-points, spin-polarised): 4.5 min on 16 vCPUs (Intel Xeon).", "UppASD, classical Heisenberg Monte Carlo temperature scan with the model's ground state and spin waves (8 spins and 1,912 couplings per cell, supercells of some thousands of spins): 3.0 min on 2 vCPUs (AMD EPYC).", "Together these used 84 vCPU-minutes."]}}